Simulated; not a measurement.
{"material": "amorphous Hf₀.₇Sr₀.₃O₁.₀₃N₀.₄₄ on GaN", "family": "amorphous insulators on GaN and silicon carbide", "design": {"channel": "GaN", "host": "Hf", "guest": "Sr", "share": 0.3, "nitrogen": 0.3}, "what": "one periodic stack of amorphous Hf₀.₇Sr₀.₃O₁.₀₃N₀.₄₄ and GaN(0001), with two interfaces", "formula": "Ga120Hf31Sr13H18N142O51", "method": "Quenched from the melt with the learned potential PET-MAD, and partly relaxed in r²SCAN with the channel's inner planes held. The barriers use this stack's line-up, HSE06 edges for the channel, and dielectric-dependent PBE0 edges for the vibrating glass. The channel is two mirrored halves, whose backs are capped with hydrogen and face each other across a gap.", "check_against_measurements": {"summary": "Barriers for holes were compared with 18 photoemission values from three groups, mostly of simple oxides on GaN. A change of insulator within one group's values was 0.63 eV off, against 1.03 eV for predicting no change, but among the metal oxides alone it was hardly better than predicting no change. Barriers for electrons failed the same check (1.6 eV off, no better than no change), and oxynitrides, the interface's own dipole and the other properties are unchecked.", "properties": {"barrier for holes": {"bar": "missed, with an error in a change of 0.63 eV, where 0.5 was allowed and predicting no change gives 1.03", "least_change_taken_as_resolved": "0.65 eV"}}, "failed": {"barrier for electrons": "an error in a change of 1.63 eV, against a bar of 0.50 and 1.60 for predicting no change"}}, "known_limit": "Against 12 measured cases on GaN and SiC, ten of this method's conduction edges were within about 0.8 eV, as often high as low. MgO's was about 3 eV too low, and that of an oxide of Al and Ti 1.5 eV too high. So a change in the barrier for electrons between insulators was no better than predicting none.", "caveats": ["By our own rule, a cell is partly crystallised if its cations' strongest Bragg peak is over half a perfect crystal's. Glassy ones have 0.15 to 0.4 of it, and some lie between.", "The hybrid's gaps of these glasses can miss those of real films by about 2 eV either way. Silica's is 9.9 eV against a measured 8.9 (Afanas'ev and Stesmans, 2000), and MgO's barriers on GaN are 2.3 eV for holes and 0.1 for electrons, against a measured 1.2 and 2.8 (Supardan and colleagues, 2019)."], "against_photoemission": "This very pair wasn't compared. In the check's HfO₂ on GaN, the barrier for holes is 0.31 eV above the median of 2 series of measurements (whose values span 1.3 eV). Nitrogen moves the valence edge, and this design may miss by another amount.", "quench_ps": 13.8, "partly_crystallised": false, "strongest_bragg_peak_of_the_cations": 0.268, "barriers_ev": {"electrons": 0.85, "holes": 0.279}, "r2scan_gap_at_one_k_point_ev": 0.022, "largest_force_left_ev_angstrom": 0.049, "structure_from_learned_potential": {"lattice_angstrom": [[9.567, 5.524, 0.0], [-9.567, 5.524, 0.0], [0.0, 0.0, 48.037]], "sites_fractional": [["Ga", 0.9967, 0.5007, 0.5844], ["Ga", 0.1628, 0.8329, 0.583], ["Ga", 0.9993, 0.0007, 0.5866], ["Ga", 0.1679, 0.3322, 0.5844], ["Ga", 0.3348, 0.6663, 0.5827], ["Ga", 0.3281, 0.1625, 0.5839], ["Ga", 0.5015, 0.5053, 0.5841], ["Ga", 0.6665, 0.8354, 0.586], ["Ga", 0.4965, 0.9989, 0.5832], ["Ga", 0.6908, 0.342, 0.5852], ["Ga", 0.8327, 0.6705, 0.5837], ["Ga", 0.8331, 0.1668, 0.5749], ["N", 0.1662, 0.6654, 0.5716], ["N", 0.3309, 0.9988, 0.5706], ["N", 0.165, 0.1666, 0.5708], ["N", 0.3328, 0.4986, 0.5708], ["N", 0.5001, 0.8341, 0.5707], ["N", 0.5075, 0.3341, 0.5751], ["N", 0.6659, 0.6699, 0.5709], ["N", 0.8331, 0.9989, 0.5708], ["N", 0.664, 0.1661, 0.5704], ["N", 0.8385, 0.5088, 0.5694], ["N", 0.9988, 0.8363, 0.5708], ["N", 0.0022, 0.3359, 0.5711], ["Ga", 0.1665, 0.6666, 0.5299], ["Ga", 0.3326, 0.9996, 0.5296], ["Ga", 0.1658, 0.166, 0.5301], ["Ga", 0.3335, 0.4998, 0.5297], ["Ga", 0.5006, 0.8333, 0.5298], ["Ga", 0.5012, 0.3336, 0.5309], ["Ga", 0.6668, 0.6672, 0.53], ["Ga", 0.8335, 0.9968, 0.5292], ["Ga", 0.664, 0.1666, 0.5286], ["Ga", 0.8339, 0.5015, 0.5293], ["Ga", 0.9996, 0.8337, 0.53], ["Ga", 0.003, 0.3362, 0.5289], ["N", 0.0, 0.5, 0.5167], ["N", 0.1667, 0.8333, 0.5167], ["N", 0.0, 0.0, 0.5167], ["N", 0.1667, 0.3333, 0.5167], ["N", 0.3333, 0.6667, 0.5167], ["N", 0.3333, 0.1667, 0.5167], ["N", 0.5, 0.5, 0.5167], ["N", 0.6667, 0.8333, 0.5167], ["N", 0.5, 0.0, 0.5167], ["N", 0.6667, 0.3333, 0.5167], ["N", 0.8333, 0.6667, 0.5167], ["N", 0.8333, 0.1667, 0.5167], ["Ga", 0.0, 0.5, 0.476], ["Ga", 0.1667, 0.8333, 0.476], ["Ga", 0.0, 0.0, 0.476], ["Ga", 0.1667, 0.3333, 0.476], ["Ga", 0.3333, 0.6667, 0.476], ["Ga", 0.3333, 0.1667, 0.476], ["Ga", 0.5, 0.5, 0.476], ["Ga", 0.6667, 0.8333, 0.476], ["Ga", 0.5, 0.0, 0.476], ["Ga", 0.6667, 0.3333, 0.476], ["Ga", 0.8333, 0.6667, 0.476], ["Ga", 0.8333, 0.1667, 0.476], ["N", 0.1667, 0.6667, 0.4626], ["N", 0.3333, 1.0, 0.4626], ["N", 0.1667, 0.1667, 0.4626], ["N", 0.3333, 0.5, 0.4626], ["N", 0.5, 0.8333, 0.4626], ["N", 0.5, 0.3333, 0.4626], ["N", 0.6667, 0.6667, 0.4626], ["N", 0.8333, 1.0, 0.4626], ["N", 0.6667, 0.1667, 0.4626], ["N", 0.8333, 0.5, 0.4626], ["N", 0.0, 0.8333, 0.4626], ["N", 1.0, 0.3333, 0.4626], ["Ga", 0.1667, 0.6667, 0.4219], ["Ga", 0.3333, 1.0, 0.4219], ["Ga", 0.1667, 0.1667, 0.4219], ["Ga", 0.3333, 0.5, 0.4219], ["Ga", 0.5, 0.8333, 0.4219], ["Ga", 0.5, 0.3333, 0.4219], ["Ga", 0.6667, 0.6667, 0.4219], ["Ga", 0.8333, 1.0, 0.4219], ["Ga", 0.6667, 0.1667, 0.4219], ["Ga", 0.8333, 0.5, 0.4219], ["Ga", 0.0, 0.8333, 0.4219], ["Ga", 1.0, 0.3333, 0.4219], ["N", 0.0, 0.5, 0.4086], ["N", 0.1667, 0.8333, 0.4086], ["N", 0.0, 0.0, 0.4086], ["N", 0.1667, 0.3333, 0.4086], ["N", 0.3333, 0.6667, 0.4086], ["N", 0.3333, 0.1667, 0.4086], ["N", 0.5, 0.5, 0.4086], ["N", 0.6667, 0.8333, 0.4086], ["N", 0.5, 0.0, 0.4086], ["N", 0.6667, 0.3333, 0.4086], ["N", 0.8333, 0.6667, 0.4086], ["N", 0.8333, 0.1667, 0.4086], ["Ga", 0.0, 0.5, 0.3678], ["Ga", 0.1667, 0.8333, 0.3678], ["Ga", 0.0, 0.0, 0.3678], ["Ga", 0.1667, 0.3333, 0.3678], ["Ga", 0.3333, 0.6667, 0.3678], ["Ga", 0.3333, 0.1667, 0.3678], ["Ga", 0.5, 0.5, 0.3678], ["Ga", 0.6667, 0.8333, 0.3678], ["Ga", 0.5, 0.0, 0.3678], ["Ga", 0.6667, 0.3333, 0.3678], ["Ga", 0.8333, 0.6667, 0.3678], ["Ga", 0.8333, 0.1667, 0.3678], ["N", 0.1667, 0.6667, 0.3545], ["N", 0.3333, 1.0, 0.3545], ["N", 0.1667, 0.1667, 0.3545], ["N", 0.3333, 0.5, 0.3545], ["N", 0.5, 0.8333, 0.3545], ["N", 0.5, 0.3333, 0.3545], ["N", 0.6667, 0.6667, 0.3545], ["N", 0.8333, 1.0, 0.3545], ["N", 0.6667, 0.1667, 0.3545], ["N", 0.8333, 0.5, 0.3545], ["N", 0.0, 0.8333, 0.3545], ["N", 1.0, 0.3333, 0.3545], ["H", 0.3333, 1.0, 0.3333], ["H", 0.1667, 0.1667, 0.3333], ["H", 0.3333, 0.5, 0.3333], ["H", 0.5, 0.8333, 0.3333], ["H", 0.6667, 0.6667, 0.3333], ["H", 0.6667, 0.1667, 0.3333], ["H", 0.8333, 0.5, 0.3333], ["H", 0.0, 0.8333, 0.3333], ["H", 1.0, 0.3333, 0.3333], ["Ga", 0.9972, 0.5032, 0.0017], ["Ga", 0.1632, 0.8316, 0.9969], ["Ga", 0.9955, 0.9936, 0.0029], ["Ga", 0.1635, 0.3317, 0.0083], ["Ga", 0.3237, 0.6621, 0.9955], ["Ga", 0.3315, 0.17, 0.9984], ["Ga", 0.5007, 0.4967, 0.9962], ["Ga", 0.6664, 0.8301, 0.9991], ["Ga", 0.4965, 0.9991, 0.0074], ["Ga", 0.663, 0.3334, 0.9993], ["Ga", 0.8318, 0.6634, 0.0034], ["Ga", 0.8272, 0.1648, 0.0004], ["N", 0.1658, 0.6694, 0.0133], ["N", 0.3289, 0.0005, 0.0127], ["N", 0.1631, 0.1635, 0.0143], ["N", 0.3338, 0.4999, 0.0118], ["N", 0.4963, 0.8288, 0.0112], ["N", 0.4963, 0.3324, 0.0132], ["N", 0.6602, 0.6637, 0.0135], ["N", 0.8292, 0.9982, 0.0135], ["N", 0.6633, 0.1665, 0.0146], ["N", 0.8279, 0.4943, 0.015], ["N", 0.0013, 0.8315, 0.0145], ["N", 0.9956, 0.332, 0.0139], ["Ga", 0.1673, 0.668, 0.0535], ["Ga", 0.3303, 0.9997, 0.0542], ["Ga", 0.1669, 0.1648, 0.0553], ["Ga", 0.3369, 0.503, 0.0538], ["Ga", 0.4995, 0.8305, 0.0539], ["Ga", 0.4999, 0.3339, 0.0534], ["Ga", 0.6652, 0.6658, 0.0539], ["Ga", 0.8323, 0.9994, 0.0542], ["Ga", 0.6676, 0.1687, 0.0551], ["Ga", 0.8323, 0.4988, 0.0548], ["Ga", 0.001, 0.8324, 0.0546], ["Ga", 0.9979, 0.3335, 0.0552], ["N", 0.0, 0.5, 0.0674], ["N", 0.1667, 0.8333, 0.0674], ["N", 0.0, 0.0, 0.0674], ["N", 0.1667, 0.3333, 0.0674], ["N", 0.3333, 0.6667, 0.0674], ["N", 0.3333, 0.1667, 0.0674], ["N", 0.5, 0.5, 0.0674], ["N", 0.6667, 0.8333, 0.0674], ["N", 0.5, 0.0, 0.0674], ["N", 0.6667, 0.3333, 0.0674], ["N", 0.8333, 0.6667, 0.0674], ["N", 0.8333, 0.1667, 0.0674], ["Ga", 0.0, 0.5, 0.1081], ["Ga", 0.1667, 0.8333, 0.1081], ["Ga", 0.0, 0.0, 0.1081], ["Ga", 0.1667, 0.3333, 0.1081], ["Ga", 0.3333, 0.6667, 0.1081], ["Ga", 0.3333, 0.1667, 0.1081], ["Ga", 0.5, 0.5, 0.1081], ["Ga", 0.6667, 0.8333, 0.1081], ["Ga", 0.5, 0.0, 0.1081], ["Ga", 0.6667, 0.3333, 0.1081], ["Ga", 0.8333, 0.6667, 0.1081], ["Ga", 0.8333, 0.1667, 0.1081], ["N", 0.1667, 0.6667, 0.1215], ["N", 0.3333, 1.0, 0.1215], ["N", 0.1667, 0.1667, 0.1215], ["N", 0.3333, 0.5, 0.1215], ["N", 0.5, 0.8333, 0.1215], ["N", 0.5, 0.3333, 0.1215], ["N", 0.6667, 0.6667, 0.1215], ["N", 0.8333, 1.0, 0.1215], ["N", 0.6667, 0.1667, 0.1215], ["N", 0.8333, 0.5, 0.1215], ["N", 0.0, 0.8333, 0.1215], ["N", 1.0, 0.3333, 0.1215], ["Ga", 0.1667, 0.6667, 0.1622], ["Ga", 0.3333, 1.0, 0.1622], ["Ga", 0.1667, 0.1667, 0.1622], ["Ga", 0.3333, 0.5, 0.1622], ["Ga", 0.5, 0.8333, 0.1622], ["Ga", 0.5, 0.3333, 0.1622], ["Ga", 0.6667, 0.6667, 0.1622], ["Ga", 0.8333, 1.0, 0.1622], ["Ga", 0.6667, 0.1667, 0.1622], ["Ga", 0.8333, 0.5, 0.1622], ["Ga", 0.0, 0.8333, 0.1622], ["Ga", 1.0, 0.3333, 0.1622], ["N", 0.0, 0.5, 0.1755], ["N", 0.1667, 0.8333, 0.1755], ["N", 0.0, 0.0, 0.1755], ["N", 0.1667, 0.3333, 0.1755], ["N", 0.3333, 0.6667, 0.1755], ["N", 0.3333, 0.1667, 0.1755], ["N", 0.5, 0.5, 0.1755], ["N", 0.6667, 0.8333, 0.1755], ["N", 0.5, 0.0, 0.1755], ["N", 0.6667, 0.3333, 0.1755], ["N", 0.8333, 0.6667, 0.1755], ["N", 0.8333, 0.1667, 0.1755], ["Ga", 0.0, 0.5, 0.2163], ["Ga", 0.1667, 0.8333, 0.2163], ["Ga", 0.0, 0.0, 0.2163], ["Ga", 0.1667, 0.3333, 0.2163], ["Ga", 0.3333, 0.6667, 0.2163], ["Ga", 0.3333, 0.1667, 0.2163], ["Ga", 0.5, 0.5, 0.2163], ["Ga", 0.6667, 0.8333, 0.2163], ["Ga", 0.5, 0.0, 0.2163], ["Ga", 0.6667, 0.3333, 0.2163], ["Ga", 0.8333, 0.6667, 0.2163], ["Ga", 0.8333, 0.1667, 0.2163], ["N", 0.1667, 0.6667, 0.2296], ["N", 0.3333, 1.0, 0.2296], ["N", 0.1667, 0.1667, 0.2296], ["N", 0.3333, 0.5, 0.2296], ["N", 0.5, 0.8333, 0.2296], ["N", 0.5, 0.3333, 0.2296], ["N", 0.6667, 0.6667, 0.2296], ["N", 0.8333, 1.0, 0.2296], ["N", 0.6667, 0.1667, 0.2296], ["N", 0.8333, 0.5, 0.2296], ["N", 0.0, 0.8333, 0.2296], ["N", 1.0, 0.3333, 0.2296], ["H", 0.3333, 1.0, 0.2508], ["H", 0.1667, 0.1667, 0.2508], ["H", 0.3333, 0.5, 0.2508], ["H", 0.5, 0.8333, 0.2508], ["H", 0.6667, 0.6667, 0.2508], ["H", 0.6667, 0.1667, 0.2508], ["H", 0.8333, 0.5, 0.2508], ["H", 0.0, 0.8333, 0.2508], ["H", 1.0, 0.3333, 0.2508], ["Hf", 0.1564, 0.0091, 0.9407], ["Hf", 0.4976, 0.0725, 0.7598], ["O", 0.9932, 0.9855, 0.9639], ["Hf", 0.9009, 0.3244, 0.7759], ["N", 0.0049, 0.6583, 0.6706], ["N", 0.9986, 0.7472, 0.8505], ["N", 0.8038, 0.3061, 0.6846], ["N", 0.6637, 0.6544, 0.8575], ["Sr", 0.8248, 0.1226, 0.645], ["Sr", 0.5951, 0.3422, 0.8079], ["O", 0.9645, 0.2279, 0.8049], ["O", 0.1487, 0.8188, 0.6226], ["O", 0.2295, 0.3871, 0.7914], ["O", 0.4961, 0.5221, 0.6241], ["O", 0.5603, 0.2242, 0.7312], ["O", 0.8299, 0.8115, 0.6724], ["Hf", 0.8601, 0.0325, 0.9424], ["N", 0.9956, 0.0028, 0.6255], ["O", 0.1818, 0.521, 0.669], ["N", 0.7852, 0.9693, 0.9027], ["Hf", 0.9927, 0.0939, 0.8854], ["O", 0.3281, 0.5118, 0.8434], ["O", 0.6714, 0.9053, 0.8254], ["Sr", 0.5416, 0.9768, 0.9151], ["Hf", 0.7048, 0.8556, 0.865], ["O", 0.6946, 0.2101, 0.7824], ["O", 0.3228, 0.3353, 0.6698], ["O", 0.385, 0.5605, 0.8957], ["O", 0.7871, 0.5785, 0.7878], ["N", 0.7398, 0.2428, 0.9028], ["Hf", 0.1228, 0.3875, 0.8292], ["O", 0.4985, 0.679, 0.6716], ["Hf", 0.6975, 0.6612, 0.9419], ["O", 0.3069, 0.1388, 0.623], ["Sr", 0.5245, 0.3243, 0.6381], ["Hf", 0.6711, 0.6814, 0.6481], ["O", 0.2591, 0.7596, 0.9014], ["N", 0.2992, 0.7867, 0.8363], ["O", 0.0413, 0.0133, 0.7906], ["N", 0.1556, 0.9919, 0.6722], ["O", 0.5891, 0.9983, 0.7311], ["Hf", 0.991, 0.833, 0.6483], ["O", 0.5118, 0.8437, 0.8706], ["O", 0.4655, 0.3189, 0.8503], ["N", 0.8108, 0.1615, 0.9615], ["O", 0.1252, 0.0231, 0.8997], ["Sr", 0.189, 0.7705, 0.7078], ["N", 0.6565, 0.3173, 0.9602], ["Hf", 0.5027, 0.933, 0.8287], ["O", 0.3659, 0.7033, 0.7293], ["Sr", 0.8703, 0.811, 0.8145], ["O", 0.1778, 0.1316, 0.7448], ["O", 0.1795, 0.3336, 0.6237], ["O", 0.8199, 0.6757, 0.9104], ["O", 0.4439, 0.1351, 0.9075], ["Hf", 0.4735, 0.4877, 0.8671], ["O", 0.6717, 0.511, 0.6679], ["O", 0.5252, 0.1004, 0.849], ["Hf", 0.5905, 0.2654, 0.8771], ["Sr", 0.2626, 0.4242, 0.9357], ["Hf", 0.0931, 0.6726, 0.8275], ["O", 0.0083, 0.4772, 0.9132], ["O", 0.0116, 0.164, 0.6771], ["Sr", 0.7298, 0.977, 0.7719], ["Sr", 0.354, 0.208, 0.7082], ["O", 0.0401, 0.1828, 0.9251], ["N", 0.6572, 0.8399, 0.6251], ["N", 0.7813, 0.4252, 0.8596], ["N", 0.9411, 0.4684, 0.6238], ["O", 0.8234, 0.6788, 0.623], ["O", 0.4825, 0.9913, 0.6224], ["O", 0.1043, 0.5363, 0.8565], ["O", 0.984, 0.5005, 0.9637], ["Hf", 0.1429, 0.1531, 0.6497], ["O", 0.3704, 0.1058, 0.7865], ["Hf", 0.146, 0.6643, 0.9385], ["Sr", 0.0272, 0.3579, 0.7045], ["O", 0.31, 0.9593, 0.7402], ["Hf", 0.3113, 0.6666, 0.8716], ["Hf", 0.3223, 0.9966, 0.6497], ["O", 0.012, 0.8183, 0.741], ["Hf", 0.5471, 0.8121, 0.7108], ["N", 0.2891, 0.6414, 0.9577], ["Hf", 0.823, 0.6216, 0.8719], ["Hf", 0.4947, 0.8384, 0.644], ["Hf", 0.8268, 0.4707, 0.6614], ["Hf", 0.0938, 0.2034, 0.7743], ["O", 0.0998, 0.7682, 0.7885], ["N", 0.0229, 0.2669, 0.8639], ["N", 0.4714, 0.1384, 0.6739], ["Hf", 0.8276, 0.3319, 0.9413], ["O", 0.6976, 0.8238, 0.733], ["Sr", 0.3022, 0.645, 0.776], ["N", 0.1649, 0.8432, 0.9572], ["O", 0.8282, 0.6589, 0.9662], ["O", 0.3278, 0.6597, 0.6229], ["Sr", 0.2539, 0.9636, 0.8693], ["Hf", 0.9421, 0.6442, 0.7626], ["Hf", 0.181, 0.9771, 0.7675], ["O", 0.5532, 0.4154, 0.9005], ["O", 0.9799, 0.4989, 0.7486], ["Hf", 0.127, 0.6338, 0.6427], ["O", 0.6132, 0.9647, 0.6777], ["N", 0.5131, 0.4912, 0.9564], ["Hf", 0.497, 0.3038, 0.9383], ["N", 0.3115, 0.1797, 0.9593], ["O", 0.3092, 0.8137, 0.6646], ["N", 0.7849, 0.3576, 0.6224], ["O", 0.6963, 0.8343, 0.9596], ["O", 0.0465, 0.4936, 0.8036], ["Hf", 0.9168, 0.3687, 0.879], ["Sr", 0.9425, 0.9645, 0.7111], ["Hf", 0.3221, 0.4891, 0.6491], ["O", 0.9062, 0.9511, 0.8549], ["O", 0.4873, 0.9133, 0.7867], ["N", 0.9495, 0.2123, 0.7502], ["Hf", 0.6217, 0.1484, 0.698]]}, "structure_after_r2scan": {"lattice_angstrom": [[9.567, 5.524, 0.0], [-9.567, 5.524, 0.0], [0.0, 0.0, 48.037]], "sites_fractional": [["Ga", 0.9975, 0.4991, 0.5834], ["Ga", 0.1646, 0.8336, 0.583], ["Ga", 0.9988, 0.0015, 0.5863], ["Ga", 0.1667, 0.3322, 0.5841], ["Ga", 0.3366, 0.6669, 0.5826], ["Ga", 0.3293, 0.1621, 0.5837], ["Ga", 0.5025, 0.5055, 0.5841], ["Ga", 0.67, 0.8374, 0.5855], ["Ga", 0.5007, 0.0011, 0.5829], ["Ga", 0.6912, 0.3428, 0.5843], ["Ga", 0.8344, 0.6709, 0.5835], ["Ga", 0.8342, 0.1663, 0.5863], ["N", 0.1679, 0.6665, 0.5714], ["N", 0.3324, 0.9987, 0.5704], ["N", 0.1675, 0.1675, 0.5707], ["N", 0.3343, 0.4991, 0.5706], ["N", 0.501, 0.8342, 0.5704], ["N", 0.5073, 0.3345, 0.5745], ["N", 0.667, 0.6687, 0.5707], ["N", 0.8347, 0.9989, 0.5704], ["N", 0.6667, 0.1678, 0.5705], ["N", 0.84, 0.51, 0.5687], ["N", 0.0009, 0.8362, 0.5707], ["N", 0.0025, 0.3355, 0.5708], ["Ga", 0.1663, 0.6662, 0.5301], ["Ga", 0.3334, 0.9998, 0.5298], ["Ga", 0.1657, 0.1661, 0.5303], ["Ga", 0.3331, 0.4993, 0.5299], ["Ga", 0.5011, 0.8337, 0.53], ["Ga", 0.5016, 0.3335, 0.5312], ["Ga", 0.6671, 0.6678, 0.5302], ["Ga", 0.8336, 0.9999, 0.5305], ["Ga", 0.6672, 0.1667, 0.5301], ["Ga", 0.8341, 0.5016, 0.5291], ["Ga", 0.9996, 0.8343, 0.5302], ["Ga", 0.9999, 0.3328, 0.5302], ["N", 0.0, 0.5, 0.5167], ["N", 0.1667, 0.8333, 0.5167], ["N", 0.0, 0.0, 0.5167], ["N", 0.1667, 0.3333, 0.5167], ["N", 0.3333, 0.6667, 0.5167], ["N", 0.3333, 0.1667, 0.5167], ["N", 0.5, 0.5, 0.5167], ["N", 0.6667, 0.8333, 0.5167], ["N", 0.5, 0.0, 0.5167], ["N", 0.6667, 0.3333, 0.5167], ["N", 0.8333, 0.6667, 0.5167], ["N", 0.8333, 0.1667, 0.5167], ["Ga", 0.0, 0.5, 0.476], ["Ga", 0.1667, 0.8333, 0.476], ["Ga", 0.0, 0.0, 0.476], ["Ga", 0.1667, 0.3333, 0.476], ["Ga", 0.3333, 0.6667, 0.476], ["Ga", 0.3333, 0.1667, 0.476], ["Ga", 0.5, 0.5, 0.476], ["Ga", 0.6667, 0.8333, 0.476], ["Ga", 0.5, 0.0, 0.476], ["Ga", 0.6667, 0.3333, 0.476], ["Ga", 0.8333, 0.6667, 0.476], ["Ga", 0.8333, 0.1667, 0.476], ["N", 0.1667, 0.6667, 0.4626], ["N", 0.3333, 1.0, 0.4626], ["N", 0.1667, 0.1667, 0.4626], ["N", 0.3333, 0.5, 0.4626], ["N", 0.5, 0.8333, 0.4626], ["N", 0.5, 0.3333, 0.4626], ["N", 0.6667, 0.6667, 0.4626], ["N", 0.8333, 1.0, 0.4626], ["N", 0.6667, 0.1667, 0.4626], ["N", 0.8333, 0.5, 0.4626], ["N", 0.0, 0.8333, 0.4626], ["N", 1.0, 0.3333, 0.4626], ["Ga", 0.1667, 0.6667, 0.4219], ["Ga", 0.3333, 1.0, 0.4219], ["Ga", 0.1667, 0.1667, 0.4219], ["Ga", 0.3333, 0.5, 0.4219], ["Ga", 0.5, 0.8333, 0.4219], ["Ga", 0.5, 0.3333, 0.4219], ["Ga", 0.6667, 0.6667, 0.4219], ["Ga", 0.8333, 1.0, 0.4219], ["Ga", 0.6667, 0.1667, 0.4219], ["Ga", 0.8333, 0.5, 0.4219], ["Ga", 0.0, 0.8333, 0.4219], ["Ga", 1.0, 0.3333, 0.4219], ["N", 0.0, 0.5, 0.4086], ["N", 0.1667, 0.8333, 0.4086], ["N", 0.0, 0.0, 0.4086], ["N", 0.1667, 0.3333, 0.4086], ["N", 0.3333, 0.6667, 0.4086], ["N", 0.3333, 0.1667, 0.4086], ["N", 0.5, 0.5, 0.4086], ["N", 0.6667, 0.8333, 0.4086], ["N", 0.5, 0.0, 0.4086], ["N", 0.6667, 0.3333, 0.4086], ["N", 0.8333, 0.6667, 0.4086], ["N", 0.8333, 0.1667, 0.4086], ["Ga", 0.0, 0.5, 0.3678], ["Ga", 0.1667, 0.8333, 0.3678], ["Ga", 0.0, 0.0, 0.3678], ["Ga", 0.1667, 0.3333, 0.3678], ["Ga", 0.3333, 0.6667, 0.3678], ["Ga", 0.3333, 0.1667, 0.3678], ["Ga", 0.5, 0.5, 0.3678], ["Ga", 0.6667, 0.8333, 0.3678], ["Ga", 0.5, 0.0, 0.3678], ["Ga", 0.6667, 0.3333, 0.3678], ["Ga", 0.8333, 0.6667, 0.3678], ["Ga", 0.8333, 0.1667, 0.3678], ["N", 0.1667, 0.6667, 0.3545], ["N", 0.3333, 1.0, 0.3545], ["N", 0.1667, 0.1667, 0.3545], ["N", 0.3333, 0.5, 0.3545], ["N", 0.5, 0.8333, 0.3545], ["N", 0.5, 0.3333, 0.3545], ["N", 0.6667, 0.6667, 0.3545], ["N", 0.8333, 1.0, 0.3545], ["N", 0.6667, 0.1667, 0.3545], ["N", 0.8333, 0.5, 0.3545], ["N", 0.0, 0.8333, 0.3545], ["N", 1.0, 0.3333, 0.3545], ["H", 0.3333, 1.0, 0.3333], ["H", 0.1667, 0.1667, 0.3333], ["H", 0.3333, 0.5, 0.3333], ["H", 0.5, 0.8333, 0.3333], ["H", 0.6667, 0.6667, 0.3333], ["H", 0.6667, 0.1667, 0.3333], ["H", 0.8333, 0.5, 0.3333], ["H", 0.0, 0.8333, 0.3333], ["H", 1.0, 0.3333, 0.3333], ["Ga", 0.9989, 0.5021, 0.0015], ["Ga", 0.1652, 0.8323, 0.9966], ["Ga", 0.9992, 0.9953, 0.0029], ["Ga", 0.1636, 0.3312, 0.0019], ["Ga", 0.3257, 0.6608, 0.9952], ["Ga", 0.332, 0.1709, 0.9983], ["Ga", 0.5014, 0.4972, 0.996], ["Ga", 0.6682, 0.8313, 0.9991], ["Ga", 0.4981, 0.9999, 0.0064], ["Ga", 0.6648, 0.3332, 0.9991], ["Ga", 0.834, 0.6642, 0.0027], ["Ga", 0.8298, 0.1664, 0.0], ["N", 0.1674, 0.6695, 0.013], ["N", 0.3305, 0.0011, 0.0124], ["N", 0.1649, 0.1643, 0.0142], ["N", 0.336, 0.5007, 0.0119], ["N", 0.4982, 0.83, 0.0111], ["N", 0.4988, 0.3331, 0.0129], ["N", 0.6632, 0.6649, 0.0131], ["N", 0.8316, 0.999, 0.0133], ["N", 0.6649, 0.1666, 0.0143], ["N", 0.8299, 0.4955, 0.0146], ["N", 0.0027, 0.8314, 0.0143], ["N", 0.9967, 0.3326, 0.0139], ["Ga", 0.1675, 0.6679, 0.0532], ["Ga", 0.3305, 0.0, 0.0539], ["Ga", 0.1671, 0.1669, 0.0545], ["Ga", 0.3351, 0.5009, 0.053], ["Ga", 0.4993, 0.8304, 0.0536], ["Ga", 0.4999, 0.334, 0.0533], ["Ga", 0.665, 0.6654, 0.0536], ["Ga", 0.8327, 0.9998, 0.054], ["Ga", 0.6678, 0.1686, 0.0548], ["Ga", 0.8327, 0.4989, 0.0545], ["Ga", 0.0011, 0.8326, 0.0544], ["Ga", 0.9998, 0.3336, 0.0544], ["N", 0.0, 0.5, 0.0674], ["N", 0.1667, 0.8333, 0.0674], ["N", 0.0, 0.0, 0.0674], ["N", 0.1667, 0.3333, 0.0674], ["N", 0.3333, 0.6667, 0.0674], ["N", 0.3333, 0.1667, 0.0674], ["N", 0.5, 0.5, 0.0674], ["N", 0.6667, 0.8333, 0.0674], ["N", 0.5, 0.0, 0.0674], ["N", 0.6667, 0.3333, 0.0674], ["N", 0.8333, 0.6667, 0.0674], ["N", 0.8333, 0.1667, 0.0674], ["Ga", 0.0, 0.5, 0.1081], ["Ga", 0.1667, 0.8333, 0.1081], ["Ga", 0.0, 0.0, 0.1081], ["Ga", 0.1667, 0.3333, 0.1081], ["Ga", 0.3333, 0.6667, 0.1081], ["Ga", 0.3333, 0.1667, 0.1081], ["Ga", 0.5, 0.5, 0.1081], ["Ga", 0.6667, 0.8333, 0.1081], ["Ga", 0.5, 0.0, 0.1081], ["Ga", 0.6667, 0.3333, 0.1081], ["Ga", 0.8333, 0.6667, 0.1081], ["Ga", 0.8333, 0.1667, 0.1081], ["N", 0.1667, 0.6667, 0.1215], ["N", 0.3333, 1.0, 0.1215], ["N", 0.1667, 0.1667, 0.1215], ["N", 0.3333, 0.5, 0.1215], ["N", 0.5, 0.8333, 0.1215], ["N", 0.5, 0.3333, 0.1215], ["N", 0.6667, 0.6667, 0.1215], ["N", 0.8333, 1.0, 0.1215], ["N", 0.6667, 0.1667, 0.1215], ["N", 0.8333, 0.5, 0.1215], ["N", 0.0, 0.8333, 0.1215], ["N", 1.0, 0.3333, 0.1215], ["Ga", 0.1667, 0.6667, 0.1622], ["Ga", 0.3333, 1.0, 0.1622], ["Ga", 0.1667, 0.1667, 0.1622], ["Ga", 0.3333, 0.5, 0.1622], ["Ga", 0.5, 0.8333, 0.1622], ["Ga", 0.5, 0.3333, 0.1622], ["Ga", 0.6667, 0.6667, 0.1622], ["Ga", 0.8333, 1.0, 0.1622], ["Ga", 0.6667, 0.1667, 0.1622], ["Ga", 0.8333, 0.5, 0.1622], ["Ga", 0.0, 0.8333, 0.1622], ["Ga", 1.0, 0.3333, 0.1622], ["N", 0.0, 0.5, 0.1755], ["N", 0.1667, 0.8333, 0.1755], ["N", 0.0, 0.0, 0.1755], ["N", 0.1667, 0.3333, 0.1755], ["N", 0.3333, 0.6667, 0.1755], ["N", 0.3333, 0.1667, 0.1755], ["N", 0.5, 0.5, 0.1755], ["N", 0.6667, 0.8333, 0.1755], ["N", 0.5, 0.0, 0.1755], ["N", 0.6667, 0.3333, 0.1755], ["N", 0.8333, 0.6667, 0.1755], ["N", 0.8333, 0.1667, 0.1755], ["Ga", 0.0, 0.5, 0.2163], ["Ga", 0.1667, 0.8333, 0.2163], ["Ga", 0.0, 0.0, 0.2163], ["Ga", 0.1667, 0.3333, 0.2163], ["Ga", 0.3333, 0.6667, 0.2163], ["Ga", 0.3333, 0.1667, 0.2163], ["Ga", 0.5, 0.5, 0.2163], ["Ga", 0.6667, 0.8333, 0.2163], ["Ga", 0.5, 0.0, 0.2163], ["Ga", 0.6667, 0.3333, 0.2163], ["Ga", 0.8333, 0.6667, 0.2163], ["Ga", 0.8333, 0.1667, 0.2163], ["N", 0.1667, 0.6667, 0.2296], ["N", 0.3333, 1.0, 0.2296], ["N", 0.1667, 0.1667, 0.2296], ["N", 0.3333, 0.5, 0.2296], ["N", 0.5, 0.8333, 0.2296], ["N", 0.5, 0.3333, 0.2296], ["N", 0.6667, 0.6667, 0.2296], ["N", 0.8333, 1.0, 0.2296], ["N", 0.6667, 0.1667, 0.2296], ["N", 0.8333, 0.5, 0.2296], ["N", 0.0, 0.8333, 0.2296], ["N", 1.0, 0.3333, 0.2296], ["H", 0.3333, 1.0, 0.2508], ["H", 0.1667, 0.1667, 0.2508], ["H", 0.3333, 0.5, 0.2508], ["H", 0.5, 0.8333, 0.2508], ["H", 0.6667, 0.6667, 0.2508], ["H", 0.6667, 0.1667, 0.2508], ["H", 0.8333, 0.5, 0.2508], ["H", 0.0, 0.8333, 0.2508], ["H", 1.0, 0.3333, 0.2508], ["Hf", 0.1609, 0.0103, 0.9406], ["Hf", 0.504, 0.0683, 0.7601], ["O", 0.9984, 0.9848, 0.9639], ["Hf", 0.9138, 0.3232, 0.7752], ["N", 0.007, 0.6563, 0.6704], ["N", 0.0027, 0.7416, 0.8504], ["N", 0.8064, 0.3005, 0.6842], ["N", 0.6707, 0.6473, 0.8556], ["Sr", 0.8279, 0.0832, 0.648], ["Sr", 0.6141, 0.343, 0.8091], ["O", 0.9746, 0.2244, 0.8039], ["O", 0.1492, 0.8167, 0.6222], ["O", 0.2389, 0.3843, 0.7904], ["O", 0.501, 0.5217, 0.6235], ["O", 0.5635, 0.2184, 0.7311], ["O", 0.833, 0.8206, 0.6715], ["Hf", 0.8672, 0.0342, 0.9427], ["N", 0.0049, 0.0046, 0.6252], ["O", 0.1817, 0.5164, 0.668], ["N", 0.7914, 0.9676, 0.9028], ["Hf", 0.9969, 0.0898, 0.8853], ["O", 0.3357, 0.5089, 0.8426], ["O", 0.6778, 0.8986, 0.8258], ["Sr", 0.5511, 0.9768, 0.9168], ["Hf", 0.7101, 0.8484, 0.8655], ["O", 0.7075, 0.2086, 0.7807], ["O", 0.3334, 0.3364, 0.669], ["O", 0.3914, 0.5568, 0.8952], ["O", 0.7925, 0.5742, 0.787], ["N", 0.7446, 0.241, 0.9027], ["Hf", 0.1298, 0.3835, 0.8291], ["O", 0.5001, 0.6746, 0.6712], ["Hf", 0.6986, 0.6649, 0.942], ["O", 0.3142, 0.1367, 0.6226], ["Sr", 0.5296, 0.3246, 0.6385], ["Hf", 0.6736, 0.6807, 0.6484], ["O", 0.2598, 0.7536, 0.9007], ["N", 0.305, 0.7804, 0.8356], ["O", 0.0391, 0.003, 0.7884], ["N", 0.1604, 0.9912, 0.6718], ["O", 0.5952, 0.9932, 0.7313], ["Hf", 0.9942, 0.834, 0.6484], ["O", 0.5171, 0.8396, 0.8706], ["O", 0.4721, 0.3163, 0.8494], ["N", 0.8123, 0.1612, 0.9609], ["O", 0.1311, 0.0207, 0.8993], ["Sr", 0.1933, 0.7578, 0.7084], ["N", 0.6599, 0.3155, 0.9599], ["Hf", 0.5099, 0.9286, 0.8298], ["O", 0.375, 0.6958, 0.7296], ["Sr", 0.8751, 0.8057, 0.8148], ["O", 0.1857, 0.1251, 0.7443], ["O", 0.1906, 0.3341, 0.623], ["O", 0.8155, 0.6778, 0.9095], ["O", 0.4485, 0.1308, 0.9073], ["Hf", 0.4801, 0.4836, 0.8666], ["O", 0.6761, 0.5129, 0.6682], ["O", 0.531, 0.0979, 0.8485], ["Hf", 0.5932, 0.2603, 0.8773], ["Sr", 0.2681, 0.4224, 0.9365], ["Hf", 0.0981, 0.666, 0.8276], ["O", 0.0077, 0.4809, 0.912], ["O", 0.0264, 0.1636, 0.6783], ["Sr", 0.7405, 0.9778, 0.7731], ["Sr", 0.364, 0.213, 0.7085], ["O", 0.0458, 0.1808, 0.9247], ["N", 0.6534, 0.8338, 0.6246], ["N", 0.7862, 0.4195, 0.8582], ["N", 0.9393, 0.4773, 0.6226], ["O", 0.8257, 0.6855, 0.6224], ["O", 0.4764, 0.9808, 0.6217], ["O", 0.1105, 0.5301, 0.8561], ["O", 0.9886, 0.5021, 0.9633], ["Hf", 0.1535, 0.1557, 0.6499], ["O", 0.3751, 0.1003, 0.786], ["Hf", 0.1508, 0.6652, 0.9385], ["Sr", 0.031, 0.3551, 0.7043], ["O", 0.3166, 0.9491, 0.7404], ["Hf", 0.3172, 0.6615, 0.8718], ["Hf", 0.3267, 0.9947, 0.65], ["O", 0.0218, 0.8099, 0.7398], ["Hf", 0.5562, 0.8101, 0.7117], ["N", 0.2966, 0.6448, 0.957], ["Hf", 0.8277, 0.6155, 0.8719], ["Hf", 0.4933, 0.8337, 0.6443], ["Hf", 0.8281, 0.4678, 0.6622], ["Hf", 0.1032, 0.1993, 0.774], ["O", 0.1036, 0.7646, 0.7889], ["N", 0.0258, 0.2612, 0.8631], ["N", 0.4775, 0.1377, 0.6736], ["Hf", 0.8323, 0.3332, 0.9411], ["O", 0.7074, 0.8222, 0.7334], ["Sr", 0.3196, 0.644, 0.7776], ["N", 0.1701, 0.8449, 0.9566], ["O", 0.8322, 0.6624, 0.9653], ["O", 0.3275, 0.6565, 0.6223], ["Sr", 0.2577, 0.9528, 0.8706], ["Hf", 0.9497, 0.6401, 0.7625], ["Hf", 0.1881, 0.9702, 0.7674], ["O", 0.5564, 0.4097, 0.8996], ["O", 0.9871, 0.496, 0.7475], ["Hf", 0.1258, 0.6308, 0.6421], ["O", 0.6114, 0.9569, 0.6781], ["N", 0.5174, 0.4913, 0.9558], ["Hf", 0.5018, 0.3035, 0.9383], ["N", 0.3169, 0.1804, 0.9589], ["O", 0.3094, 0.8104, 0.6643], ["N", 0.7851, 0.3768, 0.6218], ["O", 0.6971, 0.8366, 0.9595], ["O", 0.0566, 0.4916, 0.8025], ["Hf", 0.9206, 0.3645, 0.8787], ["Sr", 0.9562, 0.9634, 0.7124], ["Hf", 0.3269, 0.4894, 0.6492], ["O", 0.9098, 0.9463, 0.8551], ["O", 0.4989, 0.9128, 0.7874], ["N", 0.9613, 0.2101, 0.7491], ["Hf", 0.6256, 0.1437, 0.6981]]}, "definitions": "The barrier for holes is the channel's valence edge less the insulator's, and that for electrons is the insulator's conduction edge less the channel's. By our own rule, the glass's valence edge passes over one filled level for every 20 anions, which in oxides usually puts it 0.2 to 0.7 eV under the highest, and with nitrogen can put it further. Its conduction edge passes over up to as many empty levels that are spread over fewer than ten atoms.", "run_times": ["r²SCAN and HSE06 on the channel's crystal (4 atoms): 11 s on 16 vCPUs (Intel Xeon).", "melt, quench and vibrations of the glass with PET-MAD, 6 runs (99 atoms): 633 to 1,628 s each on 4 vCPUs (AMD EPYC, Intel Xeon).", "r²SCAN relaxation of the glass in the DFT code, 6 runs (99 atoms): 252 to 571 s each on 16 vCPUs (Intel Xeon).", "levels of the glass in the DFT code, once with HSE06 and twice with dielectric-dependent PBE0, 6 runs (99 atoms): 800 to 1,305 s each on 16 vCPUs (Intel Xeon).", "melt and quench of the insulator on the channel with PET-MAD, 10 runs (285 atoms): 949 to 1,520 s each on 16 vCPUs (AMD EPYC).", "r²SCAN relaxation of the stack in the DFT code, 10 runs (375 atoms): 633 to 1,257 s each on 16 vCPUs (Intel Xeon)."]}